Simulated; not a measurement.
{"material": "amorphous Sc₀.₇Zr₀.₃O₁.₆₅ on GaN", "family": "amorphous insulators on GaN and silicon carbide", "design": {"channel": "GaN", "host": "Sc", "guest": "Zr", "share": 0.3, "nitrogen": 0}, "what": "one periodic stack of amorphous Sc₀.₇Zr₀.₃O₁.₆₅ and GaN(0001), with two interfaces", "formula": "Ga120Sc28Zr12H18N120O75", "method": "Quenched from the melt with the learned potential PET-MAD, and partly relaxed in r²SCAN with the channel's inner planes held. The barriers use this stack's line-up, HSE06 edges for the channel, and dielectric-dependent PBE0 edges for the vibrating glass. The channel is two mirrored halves, whose backs are capped with hydrogen and face each other across a gap.", "check_against_measurements": {"summary": "Barriers for holes were compared with 18 photoemission values from three groups, mostly of simple oxides on GaN. A change of insulator within one group's values was 0.63 eV off, against 1.03 eV for predicting no change, but among the metal oxides alone it was hardly better than predicting no change. Barriers for electrons failed the same check (1.6 eV off, no better than no change), and oxynitrides, the interface's own dipole and the other properties are unchecked.", "properties": {"barrier for holes": {"bar": "missed, with an error in a change of 0.63 eV, where 0.5 was allowed and predicting no change gives 1.03", "least_change_taken_as_resolved": "0.65 eV"}}, "failed": {"barrier for electrons": "an error in a change of 1.63 eV, against a bar of 0.50 and 1.60 for predicting no change"}}, "known_limit": "Against 12 measured cases on GaN and SiC, ten of this method's conduction edges were within about 0.8 eV, as often high as low. MgO's was about 3 eV too low, and that of an oxide of Al and Ti 1.5 eV too high. So a change in the barrier for electrons between insulators was no better than predicting none.", "caveats": ["By our own rule, a cell is partly crystallised if its cations' strongest Bragg peak is over half a perfect crystal's. Glassy ones have 0.15 to 0.4 of it, and some lie between.", "The hybrid's gaps of these glasses can miss those of real films by about 2 eV either way. Silica's is 9.9 eV against a measured 8.9 (Afanas'ev and Stesmans, 2000), and MgO's barriers on GaN are 2.3 eV for holes and 0.1 for electrons, against a measured 1.2 and 2.8 (Supardan and colleagues, 2019)."], "quench_ps": 13.8, "partly_crystallised": false, "strongest_bragg_peak_of_the_cations": 0.352, "barriers_ev": {"electrons": 1.542, "holes": 1.13}, "r2scan_gap_at_one_k_point_ev": 2.412, "largest_force_left_ev_angstrom": 0.094, "structure_from_learned_potential": {"lattice_angstrom": [[9.567, 5.524, 0.0], [-9.567, 5.524, 0.0], [0.0, 0.0, 44.395]], "sites_fractional": [["Ga", 0.9947, 0.4943, 0.6325], ["Ga", 0.1609, 0.8326, 0.6322], ["Ga", 0.9956, 0.9977, 0.6317], ["Ga", 0.1669, 0.3321, 0.6291], ["Ga", 0.3334, 0.6692, 0.6327], ["Ga", 0.3332, 0.1629, 0.6303], ["Ga", 0.4963, 0.4977, 0.6324], ["Ga", 0.6608, 0.8311, 0.6321], ["Ga", 0.4991, 0.9979, 0.6317], ["Ga", 0.6648, 0.3337, 0.631], ["Ga", 0.83, 0.6651, 0.6336], ["Ga", 0.8338, 0.1692, 0.632], ["N", 0.1617, 0.6637, 0.6188], ["N", 0.3301, 0.9946, 0.6174], ["N", 0.1644, 0.1622, 0.6172], ["N", 0.3331, 0.5026, 0.6175], ["N", 0.4979, 0.8324, 0.6169], ["N", 0.4986, 0.3337, 0.6169], ["N", 0.6641, 0.6649, 0.6185], ["N", 0.8288, 0.9989, 0.6179], ["N", 0.6661, 0.1671, 0.6176], ["N", 0.8326, 0.5007, 0.6181], ["N", 0.9942, 0.8305, 0.6175], ["N", 0.9999, 0.3336, 0.6168], ["Ga", 0.1662, 0.6662, 0.5742], ["Ga", 0.3329, 0.9987, 0.5734], ["Ga", 0.1661, 0.1654, 0.5731], ["Ga", 0.334, 0.5012, 0.5735], ["Ga", 0.5, 0.8332, 0.5734], ["Ga", 0.4999, 0.3338, 0.5732], ["Ga", 0.6666, 0.6664, 0.5741], ["Ga", 0.8326, 0.9997, 0.5738], ["Ga", 0.6668, 0.1667, 0.5736], ["Ga", 0.8337, 0.5007, 0.5738], ["Ga", 0.9992, 0.8326, 0.5737], ["Ga", 0.9994, 0.3336, 0.5731], ["N", 0.0, 0.5, 0.5591], ["N", 0.1667, 0.8333, 0.5591], ["N", 0.0, 0.0, 0.5591], ["N", 0.1667, 0.3333, 0.5591], ["N", 0.3333, 0.6667, 0.5591], ["N", 0.3333, 0.1667, 0.5591], ["N", 0.5, 0.5, 0.5591], ["N", 0.6667, 0.8333, 0.5591], ["N", 0.5, 0.0, 0.5591], ["N", 0.6667, 0.3333, 0.5591], ["N", 0.8333, 0.6667, 0.5591], ["N", 0.8333, 0.1667, 0.5591], ["Ga", 0.0, 0.5, 0.515], ["Ga", 0.1667, 0.8333, 0.515], ["Ga", 0.0, 0.0, 0.515], ["Ga", 0.1667, 0.3333, 0.515], ["Ga", 0.3333, 0.6667, 0.515], ["Ga", 0.3333, 0.1667, 0.515], ["Ga", 0.5, 0.5, 0.515], ["Ga", 0.6667, 0.8333, 0.515], ["Ga", 0.5, 0.0, 0.515], ["Ga", 0.6667, 0.3333, 0.515], ["Ga", 0.8333, 0.6667, 0.515], ["Ga", 0.8333, 0.1667, 0.515], ["N", 0.1667, 0.6667, 0.5006], ["N", 0.3333, 1.0, 0.5006], ["N", 0.1667, 0.1667, 0.5006], ["N", 0.3333, 0.5, 0.5006], ["N", 0.5, 0.8333, 0.5006], ["N", 0.5, 0.3333, 0.5006], ["N", 0.6667, 0.6667, 0.5006], ["N", 0.8333, 1.0, 0.5006], ["N", 0.6667, 0.1667, 0.5006], ["N", 0.8333, 0.5, 0.5006], ["N", 0.0, 0.8333, 0.5006], ["N", 1.0, 0.3333, 0.5006], ["Ga", 0.1667, 0.6667, 0.4565], ["Ga", 0.3333, 1.0, 0.4565], ["Ga", 0.1667, 0.1667, 0.4565], ["Ga", 0.3333, 0.5, 0.4565], ["Ga", 0.5, 0.8333, 0.4565], ["Ga", 0.5, 0.3333, 0.4565], ["Ga", 0.6667, 0.6667, 0.4565], ["Ga", 0.8333, 1.0, 0.4565], ["Ga", 0.6667, 0.1667, 0.4565], ["Ga", 0.8333, 0.5, 0.4565], ["Ga", 0.0, 0.8333, 0.4565], ["Ga", 1.0, 0.3333, 0.4565], ["N", 0.0, 0.5, 0.4421], ["N", 0.1667, 0.8333, 0.4421], ["N", 0.0, 0.0, 0.4421], ["N", 0.1667, 0.3333, 0.4421], ["N", 0.3333, 0.6667, 0.4421], ["N", 0.3333, 0.1667, 0.4421], ["N", 0.5, 0.5, 0.4421], ["N", 0.6667, 0.8333, 0.4421], ["N", 0.5, 0.0, 0.4421], ["N", 0.6667, 0.3333, 0.4421], ["N", 0.8333, 0.6667, 0.4421], ["N", 0.8333, 0.1667, 0.4421], ["Ga", 0.0, 0.5, 0.398], ["Ga", 0.1667, 0.8333, 0.398], ["Ga", 0.0, 0.0, 0.398], ["Ga", 0.1667, 0.3333, 0.398], ["Ga", 0.3333, 0.6667, 0.398], ["Ga", 0.3333, 0.1667, 0.398], ["Ga", 0.5, 0.5, 0.398], ["Ga", 0.6667, 0.8333, 0.398], ["Ga", 0.5, 0.0, 0.398], ["Ga", 0.6667, 0.3333, 0.398], ["Ga", 0.8333, 0.6667, 0.398], ["Ga", 0.8333, 0.1667, 0.398], ["N", 0.1667, 0.6667, 0.3836], ["N", 0.3333, 1.0, 0.3836], ["N", 0.1667, 0.1667, 0.3836], ["N", 0.3333, 0.5, 0.3836], ["N", 0.5, 0.8333, 0.3836], ["N", 0.5, 0.3333, 0.3836], ["N", 0.6667, 0.6667, 0.3836], ["N", 0.8333, 1.0, 0.3836], ["N", 0.6667, 0.1667, 0.3836], ["N", 0.8333, 0.5, 0.3836], ["N", 0.0, 0.8333, 0.3836], ["N", 1.0, 0.3333, 0.3836], ["H", 0.3333, 1.0, 0.3606], ["H", 0.1667, 0.1667, 0.3606], ["H", 0.3333, 0.5, 0.3606], ["H", 0.5, 0.8333, 0.3606], ["H", 0.6667, 0.6667, 0.3606], ["H", 0.6667, 0.1667, 0.3606], ["H", 0.8333, 0.5, 0.3606], ["H", 0.0, 0.8333, 0.3606], ["H", 1.0, 0.3333, 0.3606], ["Ga", 0.0029, 0.502, 0.0011], ["Ga", 0.171, 0.8338, 0.9982], ["Ga", 0.0066, 0.0005, 0.0002], ["Ga", 0.1745, 0.334, 0.0025], ["Ga", 0.3386, 0.6676, 0.9985], ["Ga", 0.3383, 0.1657, 0.9998], ["Ga", 0.505, 0.5001, 0.0011], ["Ga", 0.6707, 0.8319, 0.0004], ["Ga", 0.5027, 0.9981, 0.9994], ["Ga", 0.6702, 0.3311, 0.0001], ["Ga", 0.838, 0.6663, 0.9998], ["Ga", 0.8341, 0.1626, 0.0008], ["N", 0.1719, 0.6683, 0.0135], ["N", 0.3358, 0.9984, 0.0139], ["N", 0.1716, 0.1659, 0.0149], ["N", 0.3381, 0.5031, 0.015], ["N", 0.5044, 0.8333, 0.0141], ["N", 0.5032, 0.3321, 0.0145], ["N", 0.6718, 0.6657, 0.0147], ["N", 0.8381, 0.9979, 0.0145], ["N", 0.6684, 0.163, 0.0148], ["N", 0.8355, 0.4993, 0.0144], ["N", 0.0055, 0.8329, 0.0143], ["N", 0.004, 0.334, 0.0142], ["Ga", 0.168, 0.6676, 0.0579], ["Ga", 0.3334, 0.9996, 0.0581], ["Ga", 0.1673, 0.1661, 0.0588], ["Ga", 0.3345, 0.5014, 0.0587], ["Ga", 0.5005, 0.8335, 0.0581], ["Ga", 0.5004, 0.333, 0.0584], ["Ga", 0.6676, 0.6666, 0.0585], ["Ga", 0.8339, 0.9994, 0.0584], ["Ga", 0.6666, 0.1658, 0.0585], ["Ga", 0.8334, 0.5, 0.0584], ["Ga", 0.0011, 0.8333, 0.0582], ["Ga", 0.0003, 0.3335, 0.0585], ["N", 0.0, 0.5, 0.0729], ["N", 0.1667, 0.8333, 0.0729], ["N", 0.0, 0.0, 0.0729], ["N", 0.1667, 0.3333, 0.0729], ["N", 0.3333, 0.6667, 0.0729], ["N", 0.3333, 0.1667, 0.0729], ["N", 0.5, 0.5, 0.0729], ["N", 0.6667, 0.8333, 0.0729], ["N", 0.5, 0.0, 0.0729], ["N", 0.6667, 0.3333, 0.0729], ["N", 0.8333, 0.6667, 0.0729], ["N", 0.8333, 0.1667, 0.0729], ["Ga", 0.0, 0.5, 0.117], ["Ga", 0.1667, 0.8333, 0.117], ["Ga", 0.0, 0.0, 0.117], ["Ga", 0.1667, 0.3333, 0.117], ["Ga", 0.3333, 0.6667, 0.117], ["Ga", 0.3333, 0.1667, 0.117], ["Ga", 0.5, 0.5, 0.117], ["Ga", 0.6667, 0.8333, 0.117], ["Ga", 0.5, 0.0, 0.117], ["Ga", 0.6667, 0.3333, 0.117], ["Ga", 0.8333, 0.6667, 0.117], ["Ga", 0.8333, 0.1667, 0.117], ["N", 0.1667, 0.6667, 0.1314], ["N", 0.3333, 1.0, 0.1314], ["N", 0.1667, 0.1667, 0.1314], ["N", 0.3333, 0.5, 0.1314], ["N", 0.5, 0.8333, 0.1314], ["N", 0.5, 0.3333, 0.1314], ["N", 0.6667, 0.6667, 0.1314], ["N", 0.8333, 1.0, 0.1314], ["N", 0.6667, 0.1667, 0.1314], ["N", 0.8333, 0.5, 0.1314], ["N", 0.0, 0.8333, 0.1314], ["N", 1.0, 0.3333, 0.1314], ["Ga", 0.1667, 0.6667, 0.1755], ["Ga", 0.3333, 1.0, 0.1755], ["Ga", 0.1667, 0.1667, 0.1755], ["Ga", 0.3333, 0.5, 0.1755], ["Ga", 0.5, 0.8333, 0.1755], ["Ga", 0.5, 0.3333, 0.1755], ["Ga", 0.6667, 0.6667, 0.1755], ["Ga", 0.8333, 1.0, 0.1755], ["Ga", 0.6667, 0.1667, 0.1755], ["Ga", 0.8333, 0.5, 0.1755], ["Ga", 0.0, 0.8333, 0.1755], ["Ga", 1.0, 0.3333, 0.1755], ["N", 0.0, 0.5, 0.1899], ["N", 0.1667, 0.8333, 0.1899], ["N", 0.0, 0.0, 0.1899], ["N", 0.1667, 0.3333, 0.1899], ["N", 0.3333, 0.6667, 0.1899], ["N", 0.3333, 0.1667, 0.1899], ["N", 0.5, 0.5, 0.1899], ["N", 0.6667, 0.8333, 0.1899], ["N", 0.5, 0.0, 0.1899], ["N", 0.6667, 0.3333, 0.1899], ["N", 0.8333, 0.6667, 0.1899], ["N", 0.8333, 0.1667, 0.1899], ["Ga", 0.0, 0.5, 0.234], ["Ga", 0.1667, 0.8333, 0.234], ["Ga", 0.0, 0.0, 0.234], ["Ga", 0.1667, 0.3333, 0.234], ["Ga", 0.3333, 0.6667, 0.234], ["Ga", 0.3333, 0.1667, 0.234], ["Ga", 0.5, 0.5, 0.234], ["Ga", 0.6667, 0.8333, 0.234], ["Ga", 0.5, 0.0, 0.234], ["Ga", 0.6667, 0.3333, 0.234], ["Ga", 0.8333, 0.6667, 0.234], ["Ga", 0.8333, 0.1667, 0.234], ["N", 0.1667, 0.6667, 0.2484], ["N", 0.3333, 1.0, 0.2484], ["N", 0.1667, 0.1667, 0.2484], ["N", 0.3333, 0.5, 0.2484], ["N", 0.5, 0.8333, 0.2484], ["N", 0.5, 0.3333, 0.2484], ["N", 0.6667, 0.6667, 0.2484], ["N", 0.8333, 1.0, 0.2484], ["N", 0.6667, 0.1667, 0.2484], ["N", 0.8333, 0.5, 0.2484], ["N", 0.0, 0.8333, 0.2484], ["N", 1.0, 0.3333, 0.2484], ["H", 0.3333, 1.0, 0.2714], ["H", 0.1667, 0.1667, 0.2714], ["H", 0.3333, 0.5, 0.2714], ["H", 0.5, 0.8333, 0.2714], ["H", 0.6667, 0.6667, 0.2714], ["H", 0.6667, 0.1667, 0.2714], ["H", 0.8333, 0.5, 0.2714], ["H", 0.0, 0.8333, 0.2714], ["H", 1.0, 0.3333, 0.2714], ["O", 0.1784, 0.8329, 0.9554], ["O", 0.1535, 0.3252, 0.7857], ["O", 0.4615, 0.0239, 0.7295], ["O", 0.336, 0.1657, 0.9577], ["O", 0.1801, 0.3327, 0.9601], ["Sc", 0.2959, 0.2847, 0.8118], ["O", 0.5075, 0.0052, 0.673], ["O", 0.8669, 0.1828, 0.673], ["O", 0.6886, 0.6701, 0.9077], ["O", 0.8737, 0.9805, 0.8992], ["O", 0.2771, 0.6271, 0.7837], ["O", 0.6452, 0.8256, 0.6742], ["Zr", 0.675, 0.5057, 0.8859], ["Sc", 0.3027, 0.0348, 0.7523], ["O", 0.3638, 0.1535, 0.835], ["Sc", 0.5117, 0.6635, 0.9333], ["Sc", 0.3742, 0.2038, 0.8783], ["O", 0.4851, 0.4905, 0.6745], ["O", 0.3526, 0.9199, 0.8222], ["O", 0.4395, 0.4332, 0.7835], ["Zr", 0.0686, 0.142, 0.7591], ["O", 0.6825, 0.8173, 0.9588], ["O", 0.7024, 0.2978, 0.7324], ["Sc", 0.7712, 0.0216, 0.8158], ["O", 0.7666, 0.6263, 0.8494], ["Zr", 0.8509, 0.8427, 0.9347], ["Sc", 0.3178, 0.5063, 0.754], ["O", 0.8592, 0.5051, 0.8968], ["O", 0.2748, 0.7764, 0.7275], ["Sc", 0.4685, 0.8551, 0.7053], ["O", 0.5868, 0.9134, 0.7855], ["O", 0.1684, 0.6893, 0.9051], ["O", 0.4863, 0.993, 0.9573], ["O", 0.0702, 0.0323, 0.8469], ["O", 0.1779, 0.3261, 0.6707], ["Sc", 0.1845, 0.0036, 0.9309], ["O", 0.5134, 0.8194, 0.9041], ["O", 0.1681, 0.8501, 0.7775], ["O", 0.5885, 0.9775, 0.843], ["O", 0.95, 0.1574, 0.7252], ["O", 0.9701, 0.9733, 0.6731], ["Zr", 0.6872, 0.9609, 0.8811], ["Sc", 0.3593, 0.5237, 0.8639], ["Sc", 0.6331, 0.1001, 0.7565], ["O", 0.8151, 0.6523, 0.6764], ["O", 0.672, 0.2903, 0.8494], ["Sc", 0.8113, 0.001, 0.6953], ["O", 0.01, 0.3152, 0.8992], ["O", 0.3603, 0.0338, 0.9054], ["O", 0.8843, 0.022, 0.7791], ["O", 0.6716, 0.34, 0.6729], ["O", 0.4914, 0.5005, 0.96], ["O", 0.2005, 0.3456, 0.8451], ["Sc", 0.4233, 0.7831, 0.8163], ["O", 0.0069, 0.501, 0.9585], ["Zr", 0.6205, 0.5809, 0.8159], ["Zr", 0.0117, 0.3313, 0.9428], ["Sc", 0.5155, 0.1683, 0.6962], ["O", 0.9862, 0.4768, 0.676], ["Zr", 0.7984, 0.4784, 0.705], ["O", 0.2103, 0.1111, 0.7855], ["O", 0.865, 0.154, 0.8536], ["O", 0.0022, 0.829, 0.9074], ["O", 0.6864, 0.1391, 0.9016], ["O", 0.1252, 0.8165, 0.6737], ["O", 0.4887, 0.6504, 0.8313], ["O", 0.8548, 0.1692, 0.9598], ["O", 0.8635, 0.6826, 0.9583], ["Sc", 0.9998, 0.6535, 0.9312], ["Sc", 0.1858, 0.951, 0.8197], ["O", 0.3624, 0.6886, 0.957], ["Zr", 0.5559, 0.1644, 0.9308], ["Sc", 0.1285, 0.4641, 0.8143], ["Sc", 0.8164, 0.3948, 0.8108], ["O", 0.6624, 0.5163, 0.7261], ["O", 0.3745, 0.4991, 0.9073], ["Sc", 0.5659, 0.3613, 0.7583], ["O", 0.1322, 0.5059, 0.7275], ["O", 0.0194, 0.9899, 0.9583], ["Sc", 0.0881, 0.6417, 0.864], ["O", 0.2121, 0.1814, 0.9028], ["O", 0.9964, 0.5008, 0.7866], ["Zr", 0.0468, 0.331, 0.7005], ["O", 0.4139, 0.2367, 0.7279], ["O", 0.4855, 0.4249, 0.8561], ["O", 0.3307, 0.6971, 0.6736], ["O", 0.5229, 0.3218, 0.9085], ["Sc", 0.9182, 0.8444, 0.8628], ["O", 0.3562, 0.1693, 0.6714], ["O", 0.969, 0.4472, 0.8438], ["Sc", 0.3363, 0.3125, 0.6947], ["Sc", 0.3445, 0.822, 0.9289], ["Zr", 0.1277, 0.6677, 0.7603], ["Sc", 0.0452, 0.1707, 0.8727], ["Sc", 0.6293, 0.6544, 0.6998], ["O", 0.733, 0.1901, 0.7986], ["Sc", 0.3459, 0.342, 0.9361], ["O", 0.5001, 0.6711, 0.7323], ["O", 0.491, 0.1524, 0.7797], ["O", 0.2466, 0.6236, 0.8447], ["Zr", 0.5311, 0.1158, 0.8234], ["O", 0.7602, 0.8798, 0.8473], ["O", 0.6648, 0.9744, 0.7265], ["Sc", 0.6879, 0.838, 0.7575], ["O", 0.7116, 0.7235, 0.7868], ["O", 0.0571, 0.7836, 0.8443], ["O", 0.1172, 0.0054, 0.731], ["O", 0.6668, 0.3069, 0.9597], ["Sc", 0.155, 0.6631, 0.6933], ["O", 0.2192, 0.3267, 0.7284], ["O", 0.8099, 0.8299, 0.7211], ["Sc", 0.8378, 0.3052, 0.8759], ["O", 0.9839, 0.655, 0.7238], ["O", 0.6857, 0.4493, 0.7952], ["Zr", 0.992, 0.8462, 0.7031]]}, "structure_after_r2scan": {"lattice_angstrom": [[9.567, 5.524, 0.0], [-9.567, 5.524, 0.0], [0.0, 0.0, 44.395]], "sites_fractional": [["Ga", 0.9935, 0.4938, 0.6324], ["Ga", 0.1593, 0.8321, 0.6325], ["Ga", 0.9937, 0.9967, 0.6319], ["Ga", 0.1654, 0.3315, 0.6293], ["Ga", 0.3318, 0.6688, 0.6328], ["Ga", 0.3319, 0.1626, 0.6305], ["Ga", 0.4949, 0.497, 0.6325], ["Ga", 0.6594, 0.8306, 0.6323], ["Ga", 0.4979, 0.9975, 0.6319], ["Ga", 0.6634, 0.333, 0.6313], ["Ga", 0.8284, 0.6644, 0.6338], ["Ga", 0.8329, 0.1686, 0.6318], ["N", 0.1605, 0.6637, 0.6187], ["N", 0.3289, 0.9943, 0.6175], ["N", 0.163, 0.1617, 0.6173], ["N", 0.3318, 0.5021, 0.6176], ["N", 0.4966, 0.8321, 0.617], ["N", 0.4975, 0.3331, 0.6169], ["N", 0.6629, 0.6645, 0.6186], ["N", 0.8277, 0.9982, 0.6178], ["N", 0.6652, 0.1668, 0.6177], ["N", 0.8312, 0.5002, 0.6182], ["N", 0.9929, 0.83, 0.6176], ["N", 0.999, 0.3333, 0.6167], ["Ga", 0.1659, 0.6663, 0.5743], ["Ga", 0.3328, 0.9987, 0.5736], ["Ga", 0.166, 0.1654, 0.5733], ["Ga", 0.334, 0.5013, 0.5736], ["Ga", 0.4997, 0.8332, 0.5735], ["Ga", 0.5, 0.3339, 0.5733], ["Ga", 0.6666, 0.6665, 0.5742], ["Ga", 0.8324, 0.9996, 0.5739], ["Ga", 0.6665, 0.1666, 0.5737], ["Ga", 0.8335, 0.5007, 0.5739], ["Ga", 0.9988, 0.8326, 0.5738], ["Ga", 0.9996, 0.3336, 0.5731], ["N", 0.0, 0.5, 0.5591], ["N", 0.1667, 0.8333, 0.5591], ["N", 0.0, 0.0, 0.5591], ["N", 0.1667, 0.3333, 0.5591], ["N", 0.3333, 0.6667, 0.5591], ["N", 0.3333, 0.1667, 0.5591], ["N", 0.5, 0.5, 0.5591], ["N", 0.6667, 0.8333, 0.5591], ["N", 0.5, 0.0, 0.5591], ["N", 0.6667, 0.3333, 0.5591], ["N", 0.8333, 0.6667, 0.5591], ["N", 0.8333, 0.1667, 0.5591], ["Ga", 0.0, 0.5, 0.515], ["Ga", 0.1667, 0.8333, 0.515], ["Ga", 0.0, 0.0, 0.515], ["Ga", 0.1667, 0.3333, 0.515], ["Ga", 0.3333, 0.6667, 0.515], ["Ga", 0.3333, 0.1667, 0.515], ["Ga", 0.5, 0.5, 0.515], ["Ga", 0.6667, 0.8333, 0.515], ["Ga", 0.5, 0.0, 0.515], ["Ga", 0.6667, 0.3333, 0.515], ["Ga", 0.8333, 0.6667, 0.515], ["Ga", 0.8333, 0.1667, 0.515], ["N", 0.1667, 0.6667, 0.5006], ["N", 0.3333, 1.0, 0.5006], ["N", 0.1667, 0.1667, 0.5006], ["N", 0.3333, 0.5, 0.5006], ["N", 0.5, 0.8333, 0.5006], ["N", 0.5, 0.3333, 0.5006], ["N", 0.6667, 0.6667, 0.5006], ["N", 0.8333, 1.0, 0.5006], ["N", 0.6667, 0.1667, 0.5006], ["N", 0.8333, 0.5, 0.5006], ["N", 0.0, 0.8333, 0.5006], ["N", 1.0, 0.3333, 0.5006], ["Ga", 0.1667, 0.6667, 0.4565], ["Ga", 0.3333, 1.0, 0.4565], ["Ga", 0.1667, 0.1667, 0.4565], ["Ga", 0.3333, 0.5, 0.4565], ["Ga", 0.5, 0.8333, 0.4565], ["Ga", 0.5, 0.3333, 0.4565], ["Ga", 0.6667, 0.6667, 0.4565], ["Ga", 0.8333, 1.0, 0.4565], ["Ga", 0.6667, 0.1667, 0.4565], ["Ga", 0.8333, 0.5, 0.4565], ["Ga", 0.0, 0.8333, 0.4565], ["Ga", 1.0, 0.3333, 0.4565], ["N", 0.0, 0.5, 0.4421], ["N", 0.1667, 0.8333, 0.4421], ["N", 0.0, 0.0, 0.4421], ["N", 0.1667, 0.3333, 0.4421], ["N", 0.3333, 0.6667, 0.4421], ["N", 0.3333, 0.1667, 0.4421], ["N", 0.5, 0.5, 0.4421], ["N", 0.6667, 0.8333, 0.4421], ["N", 0.5, 0.0, 0.4421], ["N", 0.6667, 0.3333, 0.4421], ["N", 0.8333, 0.6667, 0.4421], ["N", 0.8333, 0.1667, 0.4421], ["Ga", 0.0, 0.5, 0.398], ["Ga", 0.1667, 0.8333, 0.398], ["Ga", 0.0, 0.0, 0.398], ["Ga", 0.1667, 0.3333, 0.398], ["Ga", 0.3333, 0.6667, 0.398], ["Ga", 0.3333, 0.1667, 0.398], ["Ga", 0.5, 0.5, 0.398], ["Ga", 0.6667, 0.8333, 0.398], ["Ga", 0.5, 0.0, 0.398], ["Ga", 0.6667, 0.3333, 0.398], ["Ga", 0.8333, 0.6667, 0.398], ["Ga", 0.8333, 0.1667, 0.398], ["N", 0.1667, 0.6667, 0.3836], ["N", 0.3333, 1.0, 0.3836], ["N", 0.1667, 0.1667, 0.3836], ["N", 0.3333, 0.5, 0.3836], ["N", 0.5, 0.8333, 0.3836], ["N", 0.5, 0.3333, 0.3836], ["N", 0.6667, 0.6667, 0.3836], ["N", 0.8333, 1.0, 0.3836], ["N", 0.6667, 0.1667, 0.3836], ["N", 0.8333, 0.5, 0.3836], ["N", 0.0, 0.8333, 0.3836], ["N", 1.0, 0.3333, 0.3836], ["H", 0.3333, 1.0, 0.3606], ["H", 0.1667, 0.1667, 0.3606], ["H", 0.3333, 0.5, 0.3606], ["H", 0.5, 0.8333, 0.3606], ["H", 0.6667, 0.6667, 0.3606], ["H", 0.6667, 0.1667, 0.3606], ["H", 0.8333, 0.5, 0.3606], ["H", 0.0, 0.8333, 0.3606], ["H", 1.0, 0.3333, 0.3606], ["Ga", 0.0023, 0.5051, 0.0011], ["Ga", 0.1703, 0.8367, 0.9981], ["Ga", 0.0058, 0.0029, 0.0002], ["Ga", 0.1734, 0.3363, 0.0023], ["Ga", 0.3378, 0.6702, 0.9985], ["Ga", 0.3378, 0.1687, 0.9995], ["Ga", 0.5041, 0.5029, 0.0009], ["Ga", 0.67, 0.8343, 0.0005], ["Ga", 0.5015, 0.0005, 0.9992], ["Ga", 0.6694, 0.3339, 0.0001], ["Ga", 0.8374, 0.6694, 0.9998], ["Ga", 0.8336, 0.1654, 0.0007], ["N", 0.1714, 0.6712, 0.0135], ["N", 0.3353, 0.0013, 0.0139], ["N", 0.1712, 0.1685, 0.0147], ["N", 0.3372, 0.5053, 0.0149], ["N", 0.5038, 0.8358, 0.014], ["N", 0.5026, 0.3349, 0.0145], ["N", 0.6712, 0.6683, 0.0147], ["N", 0.8376, 0.0007, 0.0144], ["N", 0.6677, 0.1654, 0.0146], ["N", 0.835, 0.502, 0.0144], ["N", 0.0051, 0.8356, 0.0144], ["N", 0.0035, 0.3367, 0.0142], ["Ga", 0.168, 0.668, 0.0579], ["Ga", 0.3334, 0.9999, 0.0579], ["Ga", 0.1674, 0.1664, 0.0586], ["Ga", 0.3342, 0.5015, 0.0586], ["Ga", 0.5005, 0.8338, 0.058], ["Ga", 0.5001, 0.3333, 0.0583], ["Ga", 0.6676, 0.6669, 0.0585], ["Ga", 0.8339, 0.9998, 0.0584], ["Ga", 0.6662, 0.166, 0.0583], ["Ga", 0.8331, 0.5003, 0.0584], ["Ga", 0.0011, 0.8335, 0.0581], ["Ga", 0.0003, 0.3338, 0.0585], ["N", 0.0, 0.5, 0.0729], ["N", 0.1667, 0.8333, 0.0729], ["N", 0.0, 0.0, 0.0729], ["N", 0.1667, 0.3333, 0.0729], ["N", 0.3333, 0.6667, 0.0729], ["N", 0.3333, 0.1667, 0.0729], ["N", 0.5, 0.5, 0.0729], ["N", 0.6667, 0.8333, 0.0729], ["N", 0.5, 0.0, 0.0729], ["N", 0.6667, 0.3333, 0.0729], ["N", 0.8333, 0.6667, 0.0729], ["N", 0.8333, 0.1667, 0.0729], ["Ga", 0.0, 0.5, 0.117], ["Ga", 0.1667, 0.8333, 0.117], ["Ga", 0.0, 0.0, 0.117], ["Ga", 0.1667, 0.3333, 0.117], ["Ga", 0.3333, 0.6667, 0.117], ["Ga", 0.3333, 0.1667, 0.117], ["Ga", 0.5, 0.5, 0.117], ["Ga", 0.6667, 0.8333, 0.117], ["Ga", 0.5, 0.0, 0.117], ["Ga", 0.6667, 0.3333, 0.117], ["Ga", 0.8333, 0.6667, 0.117], ["Ga", 0.8333, 0.1667, 0.117], ["N", 0.1667, 0.6667, 0.1314], ["N", 0.3333, 1.0, 0.1314], ["N", 0.1667, 0.1667, 0.1314], ["N", 0.3333, 0.5, 0.1314], ["N", 0.5, 0.8333, 0.1314], ["N", 0.5, 0.3333, 0.1314], ["N", 0.6667, 0.6667, 0.1314], ["N", 0.8333, 1.0, 0.1314], ["N", 0.6667, 0.1667, 0.1314], ["N", 0.8333, 0.5, 0.1314], ["N", 0.0, 0.8333, 0.1314], ["N", 1.0, 0.3333, 0.1314], ["Ga", 0.1667, 0.6667, 0.1755], ["Ga", 0.3333, 1.0, 0.1755], ["Ga", 0.1667, 0.1667, 0.1755], ["Ga", 0.3333, 0.5, 0.1755], ["Ga", 0.5, 0.8333, 0.1755], ["Ga", 0.5, 0.3333, 0.1755], ["Ga", 0.6667, 0.6667, 0.1755], ["Ga", 0.8333, 1.0, 0.1755], ["Ga", 0.6667, 0.1667, 0.1755], ["Ga", 0.8333, 0.5, 0.1755], ["Ga", 0.0, 0.8333, 0.1755], ["Ga", 1.0, 0.3333, 0.1755], ["N", 0.0, 0.5, 0.1899], ["N", 0.1667, 0.8333, 0.1899], ["N", 0.0, 0.0, 0.1899], ["N", 0.1667, 0.3333, 0.1899], ["N", 0.3333, 0.6667, 0.1899], ["N", 0.3333, 0.1667, 0.1899], ["N", 0.5, 0.5, 0.1899], ["N", 0.6667, 0.8333, 0.1899], ["N", 0.5, 0.0, 0.1899], ["N", 0.6667, 0.3333, 0.1899], ["N", 0.8333, 0.6667, 0.1899], ["N", 0.8333, 0.1667, 0.1899], ["Ga", 0.0, 0.5, 0.234], ["Ga", 0.1667, 0.8333, 0.234], ["Ga", 0.0, 0.0, 0.234], ["Ga", 0.1667, 0.3333, 0.234], ["Ga", 0.3333, 0.6667, 0.234], ["Ga", 0.3333, 0.1667, 0.234], ["Ga", 0.5, 0.5, 0.234], ["Ga", 0.6667, 0.8333, 0.234], ["Ga", 0.5, 0.0, 0.234], ["Ga", 0.6667, 0.3333, 0.234], ["Ga", 0.8333, 0.6667, 0.234], ["Ga", 0.8333, 0.1667, 0.234], ["N", 0.1667, 0.6667, 0.2484], ["N", 0.3333, 1.0, 0.2484], ["N", 0.1667, 0.1667, 0.2484], ["N", 0.3333, 0.5, 0.2484], ["N", 0.5, 0.8333, 0.2484], ["N", 0.5, 0.3333, 0.2484], ["N", 0.6667, 0.6667, 0.2484], ["N", 0.8333, 1.0, 0.2484], ["N", 0.6667, 0.1667, 0.2484], ["N", 0.8333, 0.5, 0.2484], ["N", 0.0, 0.8333, 0.2484], ["N", 1.0, 0.3333, 0.2484], ["H", 0.3333, 1.0, 0.2714], ["H", 0.1667, 0.1667, 0.2714], ["H", 0.3333, 0.5, 0.2714], ["H", 0.5, 0.8333, 0.2714], ["H", 0.6667, 0.6667, 0.2714], ["H", 0.6667, 0.1667, 0.2714], ["H", 0.8333, 0.5, 0.2714], ["H", 0.0, 0.8333, 0.2714], ["H", 1.0, 0.3333, 0.2714], ["O", 0.1749, 0.8379, 0.9553], ["O", 0.1467, 0.3256, 0.7858], ["O", 0.4543, 0.0214, 0.7296], ["O", 0.3358, 0.1709, 0.9574], ["O", 0.1776, 0.3374, 0.9598], ["Sc", 0.2888, 0.2855, 0.812], ["O", 0.5061, 0.0054, 0.6731], ["O", 0.865, 0.1812, 0.6727], ["O", 0.6869, 0.6756, 0.9074], ["O", 0.8685, 0.9856, 0.8993], ["O", 0.2699, 0.6268, 0.784], ["O", 0.6422, 0.8249, 0.6742], ["Zr", 0.6694, 0.5094, 0.8854], ["Sc", 0.2961, 0.0351, 0.7524], ["O", 0.3555, 0.1546, 0.835], ["Sc", 0.5084, 0.6694, 0.9332], ["Sc", 0.3683, 0.2071, 0.8783], ["O", 0.4821, 0.4892, 0.6745], ["O", 0.3456, 0.9221, 0.8224], ["O", 0.4319, 0.4335, 0.7832], ["Zr", 0.0622, 0.1423, 0.7592], ["O", 0.6795, 0.8217, 0.9589], ["O", 0.6951, 0.2958, 0.7322], ["Sc", 0.7636, 0.0229, 0.8163], ["O", 0.7591, 0.6288, 0.849], ["Zr", 0.8471, 0.8481, 0.9346], ["Sc", 0.3117, 0.5062, 0.7542], ["O", 0.8549, 0.5107, 0.8964], ["O", 0.2704, 0.772, 0.7277], ["Sc", 0.4634, 0.8537, 0.7055], ["O", 0.581, 0.9135, 0.7857], ["O", 0.1629, 0.6936, 0.9052], ["O", 0.4824, 0.9981, 0.9573], ["O", 0.061, 0.0346, 0.8468], ["O", 0.1749, 0.3261, 0.6707], ["Sc", 0.1795, 0.0085, 0.9307], ["O", 0.5083, 0.8241, 0.9043], ["O", 0.1634, 0.85, 0.7772], ["O", 0.5807, 0.98, 0.8433], ["O", 0.9433, 0.1585, 0.7254], ["O", 0.9649, 0.9706, 0.6732], ["Zr", 0.6817, 0.9673, 0.8814], ["Sc", 0.3531, 0.5265, 0.8635], ["Sc", 0.6271, 0.1003, 0.7565], ["O", 0.811, 0.6508, 0.6765], ["O", 0.6644, 0.2936, 0.8496], ["Sc", 0.8069, 0.0005, 0.6957], ["O", 0.004, 0.3202, 0.8991], ["O", 0.3549, 0.0393, 0.9053], ["O", 0.8774, 0.0253, 0.7793], ["O", 0.6672, 0.3388, 0.673], ["O", 0.4882, 0.5061, 0.96], ["O", 0.1935, 0.3472, 0.845], ["Sc", 0.4152, 0.7841, 0.8162], ["O", 0.0044, 0.5063, 0.9586], ["Zr", 0.6126, 0.5808, 0.8156], ["Zr", 0.0099, 0.3375, 0.9426], ["Sc", 0.5107, 0.1668, 0.6964], ["O", 0.9837, 0.4758, 0.6757], ["Zr", 0.7927, 0.4762, 0.7051], ["O", 0.2039, 0.112, 0.7856], ["O", 0.8569, 0.1559, 0.8541], ["O", 0.9979, 0.8346, 0.9076], ["O", 0.6796, 0.1448, 0.902], ["O", 0.121, 0.8147, 0.6738], ["O", 0.4805, 0.651, 0.8305], ["O", 0.8539, 0.1758, 0.9597], ["O", 0.8607, 0.6886, 0.9584], ["Sc", 0.9946, 0.6578, 0.9312], ["Sc", 0.178, 0.9509, 0.8195], ["O", 0.3583, 0.6927, 0.957], ["Zr", 0.5492, 0.1702, 0.9312], ["Sc", 0.1211, 0.4645, 0.8143], ["Sc", 0.8092, 0.3962, 0.8108], ["O", 0.6564, 0.5143, 0.726], ["O", 0.3725, 0.5049, 0.907], ["Sc", 0.5576, 0.3611, 0.7584], ["O", 0.1233, 0.5038, 0.7279], ["O", 0.0162, 0.9946, 0.9584], ["Sc", 0.0812, 0.6434, 0.8642], ["O", 0.2068, 0.1859, 0.9028], ["O", 0.9891, 0.4999, 0.7864], ["Zr", 0.0423, 0.3303, 0.7005], ["O", 0.4069, 0.2348, 0.728], ["O", 0.4784, 0.4275, 0.8555], ["O", 0.327, 0.6956, 0.6737], ["O", 0.5168, 0.3271, 0.9084], ["Sc", 0.9104, 0.8471, 0.8631], ["O", 0.3522, 0.1687, 0.6715], ["O", 0.962, 0.4486, 0.8436], ["Sc", 0.3312, 0.3115, 0.6948], ["Sc", 0.3398, 0.8262, 0.9288], ["Zr", 0.121, 0.6663, 0.7601], ["Sc", 0.039, 0.1746, 0.8728], ["Sc", 0.6241, 0.6535, 0.7001], ["O", 0.7245, 0.1909, 0.7988], ["Sc", 0.344, 0.3481, 0.9357], ["O", 0.4955, 0.6705, 0.7325], ["O", 0.483, 0.1521, 0.7795], ["O", 0.2396, 0.6251, 0.8448], ["Zr", 0.5235, 0.118, 0.8235], ["O", 0.7518, 0.8819, 0.8477], ["O", 0.6595, 0.9737, 0.7267], ["Sc", 0.6843, 0.8393, 0.7578], ["O", 0.7085, 0.7248, 0.787], ["O", 0.0492, 0.7852, 0.8445], ["O", 0.1101, 0.0054, 0.7309], ["O", 0.6639, 0.3133, 0.9597], ["Sc", 0.1507, 0.6613, 0.6935], ["O", 0.2135, 0.3265, 0.7285], ["O", 0.8047, 0.829, 0.7213], ["Sc", 0.8308, 0.3088, 0.876], ["O", 0.9787, 0.654, 0.7238], ["O", 0.6772, 0.4485, 0.7951], ["Zr", 0.9863, 0.8438, 0.7033]]}, "definitions": "The barrier for holes is the channel's valence edge less the insulator's, and that for electrons is the insulator's conduction edge less the channel's. By our own rule, the glass's valence edge passes over one filled level for every 20 anions, which in oxides usually puts it 0.2 to 0.7 eV under the highest, and with nitrogen can put it further. Its conduction edge passes over up to as many empty levels that are spread over fewer than ten atoms.", "run_times": ["r²SCAN and HSE06 on the channel's crystal (4 atoms): 11 s on 16 vCPUs (Intel Xeon).", "melt, quench and vibrations of the glass with PET-MAD, 6 runs (106 atoms): 1,448 to 1,593 s each on 4 vCPUs (AMD EPYC, Intel Xeon).", "r²SCAN relaxation of the glass in the DFT code, 6 runs (106 atoms): 140 to 406 s each on 16 vCPUs (AMD EPYC, Intel Xeon).", "levels of the glass in the DFT code, once with HSE06 and twice with dielectric-dependent PBE0, 6 runs (106 atoms): 230 to 471 s each on 16 vCPUs (AMD EPYC, Intel Xeon).", "melt and quench of the insulator on the channel with PET-MAD, 10 runs (283 atoms): 619 to 1,428 s each on 16 vCPUs (AMD EPYC, Intel Xeon).", "r²SCAN relaxation of the stack in the DFT code, 10 runs (373 atoms): 286 to 823 s each on 16 vCPUs (AMD EPYC, Intel Xeon)."]}